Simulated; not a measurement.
{"formula": "C3H8NO6PZn", "space_group": "P2_1/c", "property": "spin–orbit splittings at the band edges", "method": {"name": "r²SCAN with spin–orbit coupling", "program": "dft", "known_error": "In our tests on 11 semiconductors with no atom heavier than tellurium, r²SCAN's split-off energies were typically 5% under the measured ones (in Carrier and Wei, arXiv:cond-mat/0403409), while its gaps are usually too narrow, and its spin splittings have had only one test against measurement (Sakano et al., arXiv:1205.3005)."}, "notes": ["The bands, and so the gap, were made self-consistent with spin–orbit coupling, with no atom moved.", "The crystal has an inversion, which with time reversal keeps every level twofold, so no band's spins are split.", "Coordinates of k are in the reciprocal axes of the conventional cell.", "The remaining notes are on the crystal's structure and ground state.", "The gap in r²SCAN+rVV10 is typically 20 to 30% too narrow, by our tests."], "structure": {"cell": {"a": 9.252, "b": 5.082, "c": 15.151, "beta": 93.9}, "sites": [["N", "4e", 0.2058, 0.1831, 0.318], ["H", "4e", 0.0664, 0.2017, 0.0173], ["H", "4e", 0.0901, 0.0006, 0.8659], ["H", "4e", 0.1609, 0.0158, 0.4831], ["H", "4e", 0.1787, 0.2495, 0.2544], ["H", "4e", 0.207, -0.0188, 0.3174], ["H", "4e", 0.2481, 0.1743, 0.9929], ["H", "4e", 0.3091, 0.2439, 0.3375], ["H", "4e", 0.4627, 0.7336, 0.5101], ["Zn", "4e", 0.3441, 0.6578, 0.1682], ["C", "4e", 0.047, 0.6608, 0.1488], ["C", "4e", 0.0985, 0.2121, 0.8777], ["C", "4e", 0.1463, 0.2272, 0.4734], ["P", "4e", 0.4742, 0.659, 0.3667], ["O", "4e", 0.0488, 0.0574, 0.6854], ["O", "4e", 0.1569, 0.7074, 0.6275], ["O", "4e", 0.3515, 0.7057, 0.2963], ["O", "4e", 0.384, 0.2112, 0.6529], ["O", "4e", 0.4115, 0.7224, 0.9526], ["O", "4e", 0.5014, 0.6398, 0.6173]], "relaxed_in": "r²SCAN+rVV10", "starting_structure": "a measured one from the Crystallography Open Database"}, "values": {"r²SCAN_gap_without_the_coupling_eV": 5.51, "r²SCAN_gap_with_the_coupling_eV": 5.5, "valence_top_at": "near k = (0.5, 0.42, 0)", "conduction_bottom_at": "Γ", "valence_spin_splitting_meV": 0, "valence_spin_splitting_coefficient_α_eV_Å": 0, "conduction_spin_splitting_meV": 0, "conduction_spin_splitting_coefficient_α_eV_Å": 0}, "ground_state": {"method": "r²SCAN+rVV10", "program": "dft", "energy_above_hull_meV_per_atom": 78, "magnetic_order": "none"}, "notes_on_the_results": {"notes": ["Without the coupling, neither edge is a threefold level that lies clear of the other bands, so no split-off energy is given."]}, "run_times": {"this_property": ["r²SCAN single point, 2 runs (80 atoms): 9 s (16 k-points) and 20 s (60 k-points) on 16 vCPUs (AMD EPYC).", "r²SCAN single point with band energies, 2 runs (80 atoms, 16 k-points): 23 s (bands at 27 k-points) and 28 s (bands at 43 k-points) on 16 vCPUs (AMD EPYC).", "r²SCAN+SOC single point with band energies (80 atoms, 16 k-points, with a search for the band edges over many further k-points): 34 s on 16 vCPUs (AMD EPYC).", "Together these used 30 vCPU-minutes."]}}